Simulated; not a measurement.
{"formula": "KLiRhF5", "space_group": "C2/c", "property": "spin–orbit splittings at the band edges", "method": {"name": "r²SCAN with spin–orbit coupling", "program": "dft", "known_error": "In our tests on 11 semiconductors with no atom heavier than tellurium, r²SCAN's split-off energies were typically 5% under the measured ones (in Carrier and Wei, arXiv:cond-mat/0403409), while its gaps are usually too narrow, and its spin splittings have had only one test against measurement (Sakano et al., arXiv:1205.3005)."}, "notes": ["The bands, and so the gap, were made self-consistent with spin–orbit coupling, with no atom moved.", "The crystal has an inversion, which with time reversal keeps every level twofold, so no band's spins are split.", "Coordinates of k are in the reciprocal axes of the conventional cell.", "The remaining notes are on the crystal's structure and ground state.", "In our tests on compounds of Rh, Ir, Pd, Pt or Au with oxygen or a halogen, the gap in r²SCAN was typically 30 to 50% narrower than HSE06's, which may itself be too wide."], "structure": {"cell": {"a": 6.834, "b": 9.589, "c": 7.373, "beta": 112.22}, "sites": [["K", "4e", 0, 0.3444, 0.25], ["Li", "4e", 0, 0.6923, 0.25], ["Rh", "4a", 0, 0, 0], ["F", "4e", 0, 0.0752, 0.25], ["F", "8f", 0.094, 0.1905, 0.6006], ["F", "8f", 0.205, 0.431, 0.923]], "relaxed_in": "r²SCAN", "starting_structure": "a calculated one from the Alexandria database"}, "values": {"r²SCAN_gap_without_the_coupling_eV": 1.68, "r²SCAN_gap_with_the_coupling_eV": 1.65, "valence_top_at": "near k = (0.65, 0.04, 0)", "conduction_bottom_at": "zone-boundary point k = (0, 1, 0)", "valence_spin_splitting_meV": 0, "valence_spin_splitting_coefficient_α_eV_Å": 0, "conduction_spin_splitting_meV": 0, "conduction_spin_splitting_coefficient_α_eV_Å": 0}, "ground_state": {"method": "r²SCAN", "program": "dft", "energy_above_hull_meV_per_atom": 22, "magnetic_order": "none"}, "notes_on_the_results": {"notes": ["Without the coupling, neither edge is a threefold level that lies clear of the other bands, so no split-off energy is given."]}, "run_times": {"this_property": ["r²SCAN+SOC single point with band energies (16 atoms, 45 k-points, with a search for the band edges over many further k-points): 10 s on 16 vCPUs (AMD EPYC)."]}}